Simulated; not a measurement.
{"material": "amorphous SiO₂/largely crystalline HfO₂ with an oxide layer of Nd, at 3.6×10¹⁴ cations/cm²", "family": "thinner and thicker dipole layers between amorphous silica and largely crystalline hafnia", "design": {"dopant": "Nd", "codopant": null, "share": 50, "cations": 4}, "added_cations_1e14_per_cm2": {"Nd": 3.63}, "method": "Learned potentials made this structure. NEP89 quenched the two films, and PET-MAD relaxed them, and then, with every mass set to 25 u, melted the middle of the stack at 5000 K, held it at 3200 K for 4.5 ps, cooled it to 1400 K in 9 ps and then to 100 K, and relaxed it. r²SCAN in our DFT code at 500 eV (PAW, Γ point, dipole correction) then relaxed it for up to 12 steps, towards 0.12 eV/Å. Atoms tagged 0 stayed where the potentials put them, and those tagged 2 moved as one body. The undoped stacks' and crystalline oxides' values were calculated beforehand in our DFT code, with the same PAW files. A threshold shift is the vacuum step of a blank, which is the same stack with a layer of HfO₂, less this stack's. The learned potential is poor for open 4f shells, so it melted La in place of Nd, and only the DFT relaxation tells the two apart. There Nd is trivalent, with its 4f electrons held in the core, so their levels are left out of the gap. The blank's layer has as many cations as this one. What HSE06 adds to the blank is taken from a blank with eight. No cell was tested for whether bonds still join the silica to the hafnia.", "check_against_measurements": "At this dose the method failed its check. With La, Al and Y, mean shifts from the blank were 0.165 V off, where predicting no shift gives 0.166, though the three came out in the measured order. From the stack with no layer, which wasn't the check's zero, they were 0.05 V off. The measured values were interpolated or scaled from other doses, and the other elements and quantities are unchecked at this one. No measured shift was compared for Nd.", "limits": "There is no silicon channel, gate metal or fixed charge, and the layer was put at the interface by hand. The potentials have no explicit long-range electrostatics. PET-MAD's energies favour large dipoles more than r²SCAN's do, so it probably exaggerates differences between layers. The slab's free faces can set its gap. The melt's height is fixed by an assumed volume for each oxide, which the added thickness mostly repeats.", "note": "This is one small glass. Its step scatters from glass to glass by 0.6 to 1.2 V, depending on the layer, so only the mean of many is a prediction. A state's shares are as our DFT code divides it among the atoms, and another division would give other shares.", "caution": "Some of these results are doubtful; see the notes after them.", "zero_of_the_shifts": "The blank only adds HfO₂ to HfO₂, which should shift nothing, yet its vacuum step lies 0.21 ± 0.05 V from that of the stack with no layer, for an unknown cause. So the zero of these shifts is unsure by about that much, and those from the blank were mostly more negative than the measured ones.", "threshold_shift_of_all_cells_V": {"mean": -0.3, "standard_error": 0.073, "cells": 127, "mean_from_the_stack_with_no_layer": -0.086}, "r2SCAN": {"vacuum_step_hafnia_less_silica_eV": -1.629, "slab_gap_eV": 4.002, "highest_filled_state_shares": {"O": 0.95, "Si": 0.02, "Hf": 0.01, "Nd": 0.02}, "lowest_empty_state_shares": {"O": 0.4, "Si": 0.0, "Hf": 0.6, "Nd": 0.0}, "threshold_shift_V": 0.255, "largest_force_left_eV_per_angstrom": 0.096, "dopants": {"Nd": {"effective_coordination_number": 4.73, "oxygen_bond_angstrom": 2.371, "share_of_its_oxygens_on_Si": 0.6, "share_of_its_oxygens_on_Hf": 0.6}}, "Si_O_Si_bridges": 40, "oxygens_on_one_Si": 16, "O_O_bonds": 0}, "structure_from_the_learned_potentials": {"cell_angstrom": [10.5, 10.5, 28.0], "elements": "O O O O Si O Si O O O O O Si O O Si Si Si O Si Si O O O Si O Si O O Si O O O Si O O O O O Si Si O O Si O O O O O Si Si O O O O O O Si Si O Si O O O Si Si O O Si O O Si O Hf Hf O O O O O O O O O O O O Hf O O Hf Hf O O O Hf Hf O O Hf O Hf Hf O Hf Hf Hf Hf O O Hf O Hf O O O O O O O O O O Hf O O O O Hf Hf Hf Hf O O O O Hf O Hf O O Hf O O O O O Nd Nd O O O Nd Nd", "tags": "0100111100100001010001101111000100100000111011001000101111110001101011012121122222111221122212221112111211211122221211112111212221121222222121111111111111", "positions_angstrom": [[7.958, 3.794, 7.688], [6.092, 8.519, 10.108], [5.118, 6.359, 5.388], [9.864, 5.05, 6.137], [2.86, 9.764, 9.583], [0.861, 2.897, 9.85], [4.599, 4.432, 10.252], [5.976, 0.016, 12.923], [9.252, 0.925, 7.839], [0.346, 1.408, 5.706], [6.145, 9.868, 16.926], [6.62, 9.999, 7.702], [1.799, 3.466, 8.65], [5.679, 4.941, 7.476], [5.818, 0.955, 5.528], [1.33, 7.858, 11.469], [1.825, 1.175, 6.384], [9.339, 4.954, 13.886], [1.164, 7.209, 6.594], [4.845, 2.131, 6.079], [5.746, 4.946, 5.844], [5.978, 3.66, 9.723], [8.383, 8.954, 17.281], [1.703, 10.051, 6.389], [0.978, 1.38, 10.436], [4.369, 6.992, 14.555], [0.333, 7.591, 14.08], [9.87, 8.178, 15.221], [5.318, 7.782, 7.717], [0.31, 5.913, 7.168], [3.46, 8.271, 6.043], [4.195, 4.149, 11.777], [8.858, 8.914, 8.868], [5.643, 9.071, 8.65], [2.579, 8.895, 10.97], [2.117, 8.838, 8.468], [7.311, 4.863, 5.379], [4.976, 3.59, 5.327], [1.847, 2.175, 7.672], [2.095, 8.552, 6.869], [9.292, 7.46, 9.456], [0.934, 2.183, 14.407], [8.023, 0.413, 10.363], [9.296, 1.217, 6.209], [1.761, 7.188, 14.733], [3.282, 3.991, 9.279], [4.357, 10.012, 8.968], [9.771, 6.56, 8.194], [7.992, 6.805, 10.258], [6.4, 3.652, 8.16], [5.002, 7.804, 6.117], [8.697, 2.614, 5.633], [0.093, 7.634, 10.437], [8.28, 0.032, 5.66], [0.028, 0.202, 9.886], [8.901, 1.699, 13.366], [5.241, 6.0, 10.235], [9.043, 0.024, 9.198], [7.388, 9.327, 15.961], [2.132, 6.576, 11.949], [6.719, 10.214, 6.064], [3.318, 1.574, 5.806], [5.481, 2.404, 7.589], [0.684, 1.557, 12.008], [10.369, 2.325, 13.18], [8.514, 4.124, 6.191], [2.442, 0.764, 10.057], [6.064, 8.851, 5.44], [1.662, 2.622, 15.768], [10.144, 3.913, 12.891], [1.253, 4.799, 7.901], [6.405, 7.02, 10.763], [6.307, 2.405, 20.849], [7.054, 9.69, 18.803], [7.772, 2.402, 22.242], [3.312, 6.216, 17.32], [8.01, 4.105, 18.856], [1.054, 5.905, 20.852], [1.054, 9.409, 20.849], [1.057, 2.408, 20.859], [9.03, 9.418, 20.651], [3.818, 7.659, 22.608], [1.318, 8.814, 16.967], [5.507, 0.595, 19.006], [0.571, 5.864, 17.171], [6.624, 4.15, 22.671], [3.781, 9.419, 20.652], [1.871, 9.502, 18.825], [2.625, 3.912, 15.563], [3.816, 4.157, 22.619], [5.194, 7.653, 21.142], [7.776, 5.902, 22.241], [6.007, 5.743, 16.755], [1.379, 7.658, 22.661], [9.032, 2.406, 20.66], [5.188, 0.655, 21.141], [4.379, 4.339, 16.892], [3.878, 9.669, 15.37], [9.988, 6.362, 13.432], [10.438, 0.658, 21.144], [2.96, 0.744, 18.772], [6.227, 6.151, 14.718], [3.089, 7.96, 16.135], [6.629, 7.653, 22.667], [1.819, 5.64, 18.654], [4.254, 0.366, 17.187], [7.777, 9.407, 22.238], [1.606, 2.239, 18.629], [7.965, 2.89, 16.712], [0.518, 2.786, 16.954], [2.526, 5.905, 22.238], [6.304, 9.404, 20.852], [2.525, 2.406, 22.246], [9.064, 4.157, 22.615], [0.359, 4.121, 19.067], [1.372, 0.655, 22.67], [2.578, 1.514, 16.52], [3.632, 8.982, 17.881], [0.636, 7.671, 19.076], [5.462, 4.259, 18.84], [9.063, 0.654, 22.616], [6.276, 7.701, 19.099], [2.827, 3.892, 18.32], [6.88, 5.849, 18.597], [6.621, 0.655, 22.667], [8.607, 6.219, 17.558], [3.814, 0.658, 22.615], [1.376, 4.159, 22.673], [10.441, 7.658, 21.139], [6.871, 2.447, 18.427], [10.052, 7.676, 17.156], [10.44, 4.154, 21.147], [6.967, 7.993, 15.142], [9.031, 5.908, 20.655], [9.068, 7.659, 22.608], [3.784, 5.903, 20.655], [2.525, 9.41, 22.236], [3.781, 2.41, 20.66], [5.188, 4.151, 21.146], [9.678, 4.523, 15.381], [6.305, 5.901, 20.856], [9.49, 4.28, 17.365], [5.142, 4.363, 14.875], [0.477, 0.548, 19.028], [6.25, 7.27, 12.377], [7.806, 0.037, 15.019], [7.696, 4.936, 13.848], [6.996, 2.381, 14.787], [8.08, 10.104, 12.509], [8.017, 0.886, 18.721], [0.613, 8.594, 12.792], [5.303, 2.314, 16.909], [3.041, 5.115, 13.455], [4.51, 8.983, 13.086]]}, "structure_after_r2SCAN": {"cell_angstrom": [10.5, 10.5, 28.0], "elements": "O O O O Si O Si O O O O O Si O O Si Si Si O Si Si O O O Si O Si O O Si O O O Si O O O O O Si Si O O Si O O O O O Si Si O O O O O O Si Si O Si O O O Si Si O O Si O O Si O Hf Hf O O O O O O O O O O O O Hf O O Hf Hf O O O Hf Hf O O Hf O Hf Hf O Hf Hf Hf Hf O O Hf O Hf O O O O O O O O O O Hf O O O O Hf Hf Hf Hf O O O O Hf O Hf O O Hf O O O O O Nd Nd O O O Nd Nd", "tags": "0100111100100001010001101111000100100000111011001000101111110001101011012121122222111221122212221112111211211122221211112111212221121222222121111111111111", "positions_angstrom": [[7.958, 3.794, 7.688], [6.083, 8.512, 10.114], [5.118, 6.359, 5.388], [9.864, 5.05, 6.137], [2.873, 9.756, 9.578], [0.9, 2.866, 9.862], [4.602, 4.418, 10.188], [6.089, 0.142, 12.939], [9.252, 0.925, 7.839], [0.346, 1.408, 5.706], [6.159, 9.708, 16.582], [6.62, 9.999, 7.702], [1.799, 3.466, 8.65], [5.679, 4.941, 7.476], [5.818, 0.955, 5.528], [1.384, 7.8, 11.356], [1.825, 1.175, 6.384], [9.293, 4.853, 13.532], [1.164, 7.209, 6.594], [4.845, 2.131, 6.079], [5.746, 4.946, 5.844], [5.997, 3.643, 9.719], [8.369, 8.722, 17.023], [1.703, 10.051, 6.389], [0.992, 1.305, 10.325], [4.328, 6.876, 14.258], [0.302, 7.417, 13.843], [9.833, 8.0, 14.969], [5.318, 7.782, 7.717], [0.31, 5.913, 7.168], [3.46, 8.271, 6.043], [4.213, 4.116, 11.699], [8.858, 8.914, 8.868], [5.643, 9.071, 8.65], [2.657, 8.853, 10.952], [2.117, 8.838, 8.468], [7.311, 4.863, 5.379], [4.976, 3.59, 5.327], [1.847, 2.175, 7.672], [2.095, 8.552, 6.869], [9.298, 7.464, 9.431], [0.94, 2.157, 14.068], [8.223, 0.437, 10.391], [9.296, 1.217, 6.209], [1.694, 6.922, 14.51], [3.296, 3.982, 9.22], [4.357, 10.012, 8.968], [9.771, 6.56, 8.194], [7.996, 6.786, 10.204], [6.4, 3.652, 8.16], [5.002, 7.804, 6.117], [8.697, 2.614, 5.633], [0.114, 7.666, 10.359], [8.28, 0.032, 5.66], [0.204, 0.102, 9.613], [8.8, 1.723, 13.246], [5.241, 5.986, 10.134], [9.13, 0.0, 9.168], [7.438, 9.157, 15.684], [2.114, 6.455, 11.729], [6.719, 10.214, 6.064], [3.318, 1.574, 5.806], [5.481, 2.404, 7.589], [0.434, 1.302, 11.828], [10.279, 2.274, 12.94], [8.514, 4.124, 6.191], [2.508, 0.758, 10.093], [6.064, 8.851, 5.44], [1.687, 2.483, 15.441], [10.096, 3.831, 12.522], [1.253, 4.799, 7.901], [6.413, 6.976, 10.677], [6.319, 2.222, 20.489], [7.046, 9.516, 18.469], [7.784, 2.219, 21.882], [3.313, 6.044, 16.994], [8.023, 3.912, 18.506], [1.066, 5.722, 20.492], [1.066, 9.226, 20.489], [1.068, 2.225, 20.499], [9.042, 9.235, 20.292], [3.83, 7.476, 22.248], [1.325, 8.643, 16.639], [5.501, 0.427, 18.651], [0.576, 5.677, 16.845], [6.636, 3.967, 22.311], [3.793, 9.236, 20.293], [1.886, 9.34, 18.47], [2.65, 3.776, 15.274], [3.828, 3.974, 22.259], [5.206, 7.47, 20.783], [7.788, 5.719, 21.881], [6.009, 5.61, 16.428], [1.391, 7.474, 22.301], [9.044, 2.223, 20.3], [5.2, 0.472, 20.781], [4.402, 4.192, 16.576], [3.87, 9.503, 15.025], [9.906, 6.288, 13.086], [10.45, 0.475, 20.784], [2.958, 0.586, 18.393], [6.217, 6.032, 14.364], [3.084, 7.789, 15.825], [6.641, 7.47, 22.307], [1.82, 5.444, 18.311], [4.263, 0.22, 16.824], [7.788, 9.224, 21.878], [1.594, 2.071, 18.297], [7.944, 2.75, 16.323], [0.531, 2.627, 16.609], [2.538, 5.722, 21.878], [6.315, 9.221, 20.493], [2.537, 2.223, 21.886], [9.076, 3.974, 22.255], [0.359, 3.933, 18.721], [1.384, 0.472, 22.31], [2.593, 1.33, 16.11], [3.649, 8.82, 17.531], [0.654, 7.493, 18.736], [5.477, 4.067, 18.482], [9.075, 0.471, 22.256], [6.261, 7.515, 18.761], [2.836, 3.704, 17.982], [6.892, 5.673, 18.244], [6.633, 0.472, 22.307], [8.612, 6.027, 17.226], [3.826, 0.475, 22.255], [1.388, 3.976, 22.313], [10.453, 7.475, 20.779], [6.899, 2.268, 18.035], [10.057, 7.474, 16.873], [10.452, 3.971, 20.787], [6.963, 7.872, 14.821], [9.043, 5.725, 20.295], [9.08, 7.476, 22.248], [3.796, 5.72, 20.295], [2.537, 9.227, 21.876], [3.793, 2.227, 20.301], [5.2, 3.968, 20.786], [9.695, 4.448, 15.02], [6.317, 5.718, 20.496], [9.474, 4.092, 16.983], [5.143, 4.238, 14.563], [0.486, 0.374, 18.68], [6.255, 7.165, 12.294], [7.984, -0.12, 14.841], [7.658, 4.797, 13.511], [6.821, 2.244, 14.417], [8.207, 10.102, 12.5], [8.018, 0.704, 18.376], [0.668, 8.52, 12.68], [5.31, 2.124, 16.51], [3.012, 5.07, 13.3], [4.676, 8.962, 12.928]]}, "notes_on_the_results": {"known_limit": "Where our DFT code holds a lanthanide's 4f shell in the core, it uses pslibrary's PAW files with an added f projector. That projector was set by agreement with VASP, so a repeat in VASP isn't wholly independent. "}, "run_times": ["melt and quench of 2 cells with the learned potential PET-MAD, 64 runs (154 atoms): 2,499 to 5,071 s each on 4 vCPUs (AMD EPYC, Intel Xeon).", "r²SCAN relaxation in our DFT code, 127 runs (154 atoms): 107 to 627 s each on 16 vCPUs (AMD EPYC, Intel Xeon).", "HSE06 single point in our DFT code, 4 runs (154 atoms): 523 to 857 s each on 16 vCPUs (AMD EPYC, Intel Xeon)."]}